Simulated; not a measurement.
{"formula": "AlTi4N3", "space_group": "P6_3/mmc", "property": "relaxed structure and ground state", "method": {"name": "r²SCAN+rVV10", "program": "dft", "in_general": "The crystal is relaxed with density functional theory in a plane-wave PAW code, using r²SCAN+rVV10, with spin. That is r²SCAN, a meta-GGA functional, with the nonlocal rVV10 term for dispersion forces. DFT starts from a learned potential's guess (PET-MAD or PET-OMat) where that lies near the starting structure, and from the starting structure too where the guess goes far. A few collinear magnetic orders are tried wherever a moment survives, and the relaxation keeps the starting symmetry unless such an order lowers it. All this is at 0 K, for perfectly ordered crystals, without zero-point energy, spin–orbit coupling or a Hubbard U."}, "values": {"volume_Å3_per_atom": 11.19, "density_g_per_cm3": 4.83, "formation_energy_eV_per_atom": -1.699, "cohesive_energy_eV_per_atom": 6.42, "band_gap_eV": 0.0, "magnetic_order": "none"}, "structure": {"cell": {"a": 2.974, "c": 23.366}, "sites": [["Al", "2c", "1/3", "2/3", 0.25], ["Ti", "4e", 0, 0, 0.1544], ["Ti", "4f", "1/3", "2/3", 0.0539], ["N", "2a", 0, 0, 0], ["N", "4f", "1/3", "2/3", 0.6052]], "relaxed_in": "r²SCAN+rVV10", "starting_structure": "a measured one from the Crystallography Open Database", "before_relaxation": {"space_group": "P6_3/mmc", "cell": {"a": 2.991, "c": 23.396}, "sites": [["Al", "2c", "1/3", "2/3", 0.25], ["Ti", "4e", 0, 0, 0.1547], ["Ti", "4f", "1/3", "2/3", 0.0542], ["N", "2a", 0, 0, 0], ["N", "4f", "1/3", "2/3", 0.605]]}}, "measured": ["Measured at an unlisted temperature: a = 2.991 Å and c = 23.396 Å (Rawn et al., Materials Research Bulletin 35, 1785, 2000; COD 1526338). The relaxed volume is 1.3% smaller. In the measured cell, the relaxed fractional coordinates put every atom within 0.01 Å of its measured place."], "notes_on_the_results": {"notes": ["Relaxed AlTi₄N₃: space group P6_3/mmc, 16 atoms in the primitive cell, 11.19 Å³ per atom, 4.83 g/cm³", "Neighbours: Al has 6 Ti at 2.82 Å and 6 Al at 2.97 Å [anticuboctahedron]. Ti1 has 3 N at 2.07 Å, 3 Al at 2.82 Å and 9 Ti (3 at 2.91 and 6 at 2.97 Å). Ti2 has 6 N (3 at 2.09 and 3 at 2.13 Å) and 12 Ti (3 at 2.91, 6 at 2.97 and 3 at 3.05 Å) [TiN₆ octahedron]. N1 has 6 Ti at 2.13 Å. N2 has 6 Ti (3 at 2.07 and 3 at 2.09 Å).", "Formation energy: −1.699 eV per atom, from fcc Al (space group Fm-3m), ω-Ti (space group P6/mmm, lower in r²SCAN+rVV10 than its usual form) and N₂ molecules.", "Magnetism: no moments. No lower state came from starting with parallel spins.", "Band gap (r²SCAN+rVV10): none, as the valence and conduction bands overlap, by at least 0.35 eV. The density of states at the Fermi level, averaged over about 0.1 eV, is 0.15 per eV per atom."]}, "run_times": {"this_calculation": ["r²SCAN+rVV10 single point, 2 runs (16 atoms): 7 s (288 k-points, light settings) and 66 s (64 k-points, spin-polarised) on 4 vCPUs.", "r²SCAN+rVV10 single point, 3 runs (16 atoms): from 4 s (867 k-points) to 11 s (288 k-points, spin-polarised, light settings) on 16 vCPUs (AMD EPYC), summing to 25 s.", "r²SCAN+rVV10 relaxation (16 atoms, 294 k-points, 6 steps): 24 s on 16 vCPUs (AMD EPYC).", "r²SCAN+rVV10 single point with band energies, 3 runs (16 atoms, 338 k-points): from 5 s (bands at 24 k-points) to 14 s (bands at 363 k-points) on 16 vCPUs (AMD EPYC), summing to 30 s.", "r²SCAN+rVV10 single point with band energies (16 atoms, 338 k-points, bands at 14 k-points): 10 s on 4 vCPUs (AMD EPYC).", "Together these used 27 vCPU-minutes."]}}